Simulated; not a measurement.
{"formula": "Na2Ta4O11", "space_group": "R-3c", "property": "an insulator's optical gap, which is its quasiparticle gap less the exciton's binding", "method": {"name": "G₀W₀ with the Bethe–Salpeter equation, starting from the crystal as relaxed in r²SCAN", "program": "dft", "as_run": ["Optical gap by G₀W₀ and the Bethe–Salpeter equation, in the DFT code, from r²SCAN's states on its structure from r²SCAN. Spin–orbit coupling, phonons and the ions' screening are left out."], "by_quantity": ["optical gap: G₀W₀ and the Bethe–Salpeter equation, for the lowest exciton, which may be dark or indirect; estimated for the indirect exciton, with the direct one at 4.81 eV"], "in_general": "The lowest singlet exciton's binding energy is taken off G₀W₀'s gap from r²SCAN, which copper can make 1 eV too low. Spin–orbit coupling, phonons and the ions' screening are left out. The result missed 45 measured optical gaps above 3 eV by 0.4 eV on average, against HSE06's 0.8. It was 0.3 eV too high in d⁰ and f⁰ oxides under 5 eV, probably partly because our basis is incomplete, and averaged 0.3 too low above 5 eV. The DFT code calculates the quasiparticle levels and solves the equation. Our own scripts extrapolate both in k-points and basis, subtract the binding from the gap, and use the Wannier–Mott formula for an exciton that is too wide.", "caveats": ["No parameter was fitted to measurement, but r²SCAN is G₀W₀'s usual start here because it came nearest to measured gaps in tests, which may have included this crystal."]}, "notes": ["Optical gap by G₀W₀ and the Bethe–Salpeter equation, in the DFT code, from r²SCAN's states on its structure from r²SCAN. Spin–orbit coupling, phonons and the ions' screening are left out."], "values": {"optical_gap_by_G₀W₀_and_the_Bethe–Salpeter_equation_in_eV": "4.71 (estimated for the indirect exciton, with the direct one at 4.81 eV)", "energy_of_the_lowest_direct_exciton_by_G₀W₀_and_the_Bethe–Salpeter_equation_in_eV": 4.81, "excess_of_the_least_direct_gap_over_the_band_gap_by_G₀W₀_before_the_exciton_in_eV": 0.11, "binding_energy_of_the_exciton_that_the_optical_gap_counts_in_eV": 0.68, "band_gap_by_G₀W₀_before_the_exciton_in_eV": 5.39, "is_found_to_have_a_dark_or_weak_lowest_exciton_with_no_bright_line_within_0.4_eV_(counted_as_no_if_its_brightness_isn't_calculated)": false}, "structure": {"cell": {"a": 6.212, "c": 36.685}, "sites": [["Na", "12c", 0, 0, 0.1655], ["Ta", "6b", 0, 0, 0], ["Ta", "18e", 0.3633, 0, 0.25], ["O", "12c", 0, 0, 0.0939], ["O", "18e", 0.752, 0, 0.25], ["O", "36f", 0.0319, 0.2775, 0.5307]], "relaxed_in": "r²SCAN", "starting_structure": "a measured one from the Crystallography Open Database"}, "notes_on_the_results": {"notes": ["Band gap by G₀W₀: 5.39 eV, indirect, from Γ to the zone-boundary point k = (0, 0.5, 1). The least direct gap is 5.49 eV, at the zone-boundary point k = (0, 0.5, 1). Here k is in the reciprocal axes of the conventional cell.", "On r²SCAN's bands, all moved by one shift, the equation binds the lowest singlet exciton by 0.71 eV below the least direct gap, with an electronic permittivity of 4.45 in the random-phase approximation, after numerical corrections to the 0.65 and 0.65 eV that meshes of 16 and 32 k-points give. On G₀W₀'s own levels, by a run on a coarse mesh, that becomes 0.68 eV.", "The lowest singlet (2 states alike) is dark, with an oscillator strength under 0.0001 per nm³. It sets the optical gap all the same, since it can still absorb a little, by itself or with a phonon. The first bright line lies about 53 meV above it.", "Optical gap: 4.71 eV, with a numerical error of about 0.09 eV. That is an estimate of the indirect exciton's energy. Only the direct exciton is calculated, which lies at 4.81 eV, and the indirect one is taken to be bound as strongly. A compact exciton gains less from an indirect gap, so the real edge may lie somewhat higher. Light makes an indirect exciton only with a phonon, so absorption begins weakly.", "Spin–orbit coupling narrows r²SCAN's gap by 0.13 eV, which isn't included."], "on_the_method": {"caveats": ["Optical gap: 4.71 eV, with a numerical error of about 0.09 eV. That is an estimate of the indirect exciton's energy."], "uncertainty_of_the_calculation": {"optical gap": "0.09 eV"}}}, "run_times": {"this_calculation": ["G₀W₀@r²SCAN quasiparticle energies with their ground state (34 atoms, 4 k-points, 1,064 bands, 100 eV screening cutoff): 35 s on 4 vCPUs (Intel Xeon).", "G₀W₀@r²SCAN quasiparticle energies with their ground state, 3 runs (34 atoms): from 16 s (4 k-points, 1,190 bands, 105 eV screening cutoff) to 52 s (4 k-points, 2,159 bands, 165 eV screening cutoff) on 16 vCPUs (AMD EPYC), summing to 1.7 min.", "G₀W₀@r²SCAN quasiparticle energies with their ground state (34 atoms, 4 k-points, 4,083 bands, 260 eV screening cutoff): 3.5 min on 60 vCPUs (AMD EPYC).", "r²SCAN single point with band energies (34 atoms, 32 k-points, bands at 2 k-points): 18 s on 4 vCPUs (Intel Xeon).", "r²SCAN single point with band energies, 3 runs (34 atoms, 100 k-points): from 6 s (bands at 8 k-points) to 11 s (bands at 53 k-points) on 16 vCPUs, summing to 26 s.", "r²SCAN DFPT permittivity and Born charges with their ground state (34 atoms, 32 k-points, 256-point k-mesh for the field's response in a reduced basis): 5.1 min on 16 vCPUs (AMD EPYC).", "BSE@r²SCAN singlet and triplet excitons with their ground state and RPA screening, 3 runs (34 atoms, 41 valence and 11 conduction bands, 328 empty bands in the screening, 50 eV screening cutoff): from 74 s (16 k-points) to 4.2 min (32 k-points) on 16 vCPUs (Intel Xeon), summing to 7.3 min.", "BSE@r²SCAN singlet and triplet excitons with their ground state and RPA screening (34 atoms, 16 k-points, 66 valence and 43 conduction bands, 1,071 empty bands in the screening, 110 eV screening cutoff): 4.0 min on 32 vCPUs (AMD EPYC).", "BSE@G₀W₀@r²SCAN singlet exciton with its quasiparticle energies and ground state (34 atoms, 16 k-points, 41 valence and 11 conduction bands, 928 empty bands in the screening, 100 eV screening cutoff): 7.8 min on 16 vCPUs (AMD EPYC).", "r²SCAN+SOC single point with band energies (34 atoms, 32 k-points, with a search for the band edges over many further k-points): 27 s on 16 vCPUs (Intel Xeon).", "Together these used 12 vCPU-hours."]}}